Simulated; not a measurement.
{"formula": "(NH4)2V3O8", "space_group": "P4bm", "property": "relaxed structure and formation energy", "method": {"name": "r²SCAN+U+rVV10 (U = 1 eV on V)", "program": "dft", "known_error": "On oxides and halides with a U in our tests, it missed measured formation enthalpies by 0.03 eV per atom and volumes by 2% on average. Its competing phases and elements may have used any of our builds. Put on one zero, their energies agreed within 0.13 meV per atom in nine of ten, but about one magnetic run in fifty ended in another state."}, "notes": ["The hull is built from a list of measured and predicted phases of these elements, in the same method. Most of those were relaxed by a learned potential and then loosely by DFT, which in a few left the potential's cell as it was.", "The energies of the metals with a U, and of O₂, F₂ and Cl₂, each have a shift that is fitted to measured formation enthalpies.", "The formation energy leaves out zero-point energy, which matters with so much hydrogen, and in our tests those of compounds rich in N–H bonds lay 0.06 to 0.19 eV per atom below their measured enthalpies.", "A label such as H1 counts that element's sites, in the structure's order.", "The formation energy is relative to N₂ molecules, H₂ molecules, V's fitted energy and O₂'s fitted energy.", "Our list of phases has no other structure of this formula, so none was compared.", "In our tests on six oxides and oxyhalides of Ti or V with one d electron, the gap in r²SCAN with a U was 0.1 to 0.7 eV too narrow in three, but about 0.8 too wide in the three whose measured gaps are only 0.1 to 0.2 eV.", "r²SCAN+U+rVV10 can choose the wrong magnetic order, or give one to a crystal that really has none.", "A U can give moments to a compound with one d electron that really has none, as it does the metal SrVO₃, and VO₂, whose ions really pair."], "caution": "Some of these results are doubtful; see the notes after them.", "structure": {"cell": {"a": 8.867, "c": 5.445}, "sites": [["N", "4c", 0.1734, 0.6734, 0], ["H", "4c", 0.107, 0.607, 0.1087], ["H", "4c", 0.2436, 0.7436, 0.1008], ["H", "8d", 0.1065, 0.7394, 0.8905], ["V", "2a", 0, 0, 0.5357], ["V", "4c", 0.3674, 0.8674, 0.5387], ["O", "2a", 0, 0, 0.2427], ["O", "2b", 0.5, 0, 0.6577], ["O", "4c", 0.3724, 0.8724, 0.2378], ["O", "8d", 0.0818, 0.1934, 0.6467]], "relaxed_in": "r²SCAN+U+rVV10 (U = 1 eV on V)", "before_relaxation": {"source": "a measured one from the Crystallography Open Database", "space_group": "P4bm", "cell": {"a": 8.891, "c": 5.582}, "sites": [["N", "4c", 0.1697, 0.6697, 0], ["H", "4c", 0.1086, 0.6086, 0.0693], ["H", "4c", 0.2194, 0.7194, 0.1063], ["H", "8d", 0.119, 0.7321, 0.9163], ["V", "2a", 0, 0, 0.5383], ["V", "4c", 0.3665, 0.8665, 0.5329], ["O", "2a", 0, 0, 0.2426], ["O", "2b", 0.5, 0, 0.6455], ["O", "4c", 0.3696, 0.8696, 0.2356], ["O", "8d", 0.0851, 0.1932, 0.6409]]}}, "values": {"formation_energy_eV_per_atom": -1.459, "energy_above_hull_meV_per_atom": 35, "band_gap_eV": 1.65, "gap_is_direct": true, "least_direct_gap_eV": 1.65, "density_g_per_cm3": 2.46, "volume_Å3_per_atom": 10.19, "magnetic_order": "ferromagnetic", "kind_of_order_is_decided_in_this_method": false, "net_moment_μB_per_formula_unit": 1.0, "dimensions_of_bonding": 2, "is_polar": true, "nearest_neighbours_Å": {"N–H": 1.02, "V–O": 1.6}, "neighbours": {"N": "4 H (3 at 1.02 and 1 at 1.04 Å)", "H1": "1 N at 1.02 Å, facing 2 O at 2.20 Å (N–H···O 133°)", "H2": "1 N at 1.04 Å, facing 1 O at 1.78 Å (N–H···O 173°)", "H3": "1 N at 1.02 Å, facing 1 O at 2.21 Å (N–H···O 124°)", "V1": "5 O (1 at 1.60 and 4 at 1.96 Å) [VO₅ square pyramid]", "V2": "4 O (1 at 1.64, 2 at 1.71 and 1 at 1.78 Å) [VO₄ tetrahedron]", "O1 and O3": "1 V at 1.60 to 1.64 Å", "O2": "2 V at 1.78 Å (137° apart)", "O4": "2 V at 1.71 and 1.96 Å (141° apart)"}, "shortest_distances_of_other_pairs_Å": {"V–V": 3.33}, "lowest_mixture_of_other_formulas": [{"formula": "V(OH)3", "space_group": "R-3", "share_of_atoms": 0.667, "formation_energy_eV_per_atom": -1.631, "structure_is_by_analogy": true}, {"formula": "VO(OH)", "space_group": "Pnma", "share_of_atoms": 0.191, "formation_energy_eV_per_atom": -2.016, "structure_is_from": "the Materials Project"}, {"formula": "N2", "share_of_atoms": 0.079}, {"formula": "NH3", "space_group": "P2_13", "share_of_atoms": 0.064, "formation_energy_eV_per_atom": -0.365, "structure_is_from": "the Materials Project"}], "energy_above_that_mixture_meV_per_atom": 35}, "measured": ["Measured at an unlisted temperature: a = 8.891 Å and c = 5.582 Å (Theobald et al., Journal of Physics and Chemistry of Solids 45, 581, 1984; COD 1530869). The relaxed volume is 3.0% smaller. In the measured cell, the relaxed fractional coordinates put every atom but H within 0.06 Å of its measured place, and every H within 0.31 Å. A measured place of H is often rough, above all where it was found with X-rays, which hardly see H and put it too near the atom that it is bonded to.", "Measured: volume 10.51 Å³/atom (diffraction)."], "notes_on_the_results": {"notes": ["DFT reaches this structure both by itself and after a learned potential has taken the relaxation's first steps. No distortion of lower symmetry was looked for, except any that an order of spins or orbitals brings, so the crystal may be unstable against one.", "The lowest orders that were compared lie within 1 meV per magnetic atom of each other, so in this method the crystal would order only below about 10 K, if at all, unless other pairs of spins couple more strongly.", "Through its 5 O, V1 shares corners with 4 V (V–O–V 141°). Through its 4 O, V2 shares corners with 3 V (V–O–V 137 to 141°). That count leaves out N.", "The strongest bonds, judged by their lengths, form layers and separate NH₄ groups, and the shortest contact between those is H–O at 1.78 Å. Between atoms other than H it is N–O at 2.81 Å.", "The relaxed crystal is itself among the listed phases, one from the Materials Project, and the Materials Project or the COD lists a sample in its space group.", "The magnetic order is undecided, since the lowest states are too close to rank with confidence.", "Occupations of the d shells' natural orbitals, out of 1 for each spin, with U = 1 eV on V: V1, majority 0.93, 0.38, 0.30 × 2, 0.24 and minority 0.32, 0.24 × 2, 0.23, 0.09; V2, majority 0.38, 0.34 × 2, 0.31, 0.30 and minority 0.37, 0.34, 0.32, 0.29 × 2.", "The electrons with a U may settle in several states, and this is the lowest that a search found in this cell.", "The band gap is direct, at Γ. Both edges of the gap belong to the majority spin."]}, "run_times": {"relaxation_and_ground_state": ["The learned potential PET-OMat, first guess at the structure, which DFT may not use (42 atoms): 13 s on 4 vCPUs (AMD EPYC).", "r²SCAN+U+rVV10 single point, 7 runs (42 atoms): from 11 s (16 k-points, spin-polarised, light settings) to 79 s (24 k-points, spin-polarised) on 4 vCPUs, summing to 4.3 min.", "r²SCAN+U+rVV10 single point, 7 runs (spin-polarised, light settings): from 16 s (42 atoms, 24 k-points) to 41 s (84 atoms, 16 k-points) on 16 vCPUs (AMD EPYC), summing to 3.0 min.", "r²SCAN+U+rVV10 search for the lowest filling of the orbitals, 3 runs (42 atoms, 8 k-points, spin-polarised, light settings): 25 to 69 s each on 4 vCPUs, summing to 2.1 min.", "r²SCAN+U+rVV10 relaxation, 4 runs (spin-polarised): from 33 s (42 atoms, 24 k-points, 10 steps) to 2.1 min (42 atoms, 128 k-points, 2 steps) on 16 vCPUs, summing to 5.7 min.", "r²SCAN+U+rVV10 relaxation (42 atoms, 24 k-points, spin-polarised, 2 steps): 31 s on 4 vCPUs (AMD EPYC).", "r²SCAN+U+rVV10 relaxation, 2 runs (42 atoms, spin-polarised): 4 s (90 k-points, 2 steps) and 7 s (16 k-points, 8 steps) on one H100 GPU.", "r²SCAN+U+rVV10 single point with band energies, 2 runs (42 atoms, 128 k-points, spin-polarised): 4 s (bands at 11 k-points) and 4 s (bands at 24 k-points) on one H100 GPU.", "Together these used 2.8 vCPU-hours and 20 s of an H100."]}}